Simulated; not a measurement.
{"material": "amorphous Ta₆₁Ti₂₈Hf₁₁ oxide", "nominal_atomic_percent": {"Hf": 3.33, "O": 69.74, "Ta": 18.46, "Ti": 8.47}, "how_its_cells_were_made": "The learned potential PET-MAD-S 1.6 cooled 6 melts of about 98 atoms (starting temperature 3900 to 4500 K) at 85 to 99 K/ps, with its pressure corrected to DFT's, to 45% of their starting temperature, and then to 300 K in a few ps. VASP, in r²SCAN+rVV10 without spin, then relaxed each glass's atoms and volume at 0 K. Springs kept the hot anions from pairing. So fast a quench leaves more disorder than a real glass has, and the composition may really crystallise or unmix.", "cell": "Number 6 of 6. One cell's values scatter about the glass's.", "atoms_in_the_cell": {"Hf": 4, "O": 69, "Ta": 18, "Ti": 8}, "structure": {"method": "A learned potential's quench, last relaxed in r²SCAN+rVV10 by our DFT code.", "cubic_cell_side_angstrom": 10.821, "positions_angstrom": {"Hf": [[10.14, 9.89, 5.37], [0.29, 2.47, 4.33], [6.23, 5.89, 8.21], [2.63, 2.04, 2.21]], "O": [[10.63, 6.31, 10.51], [8.99, 6.83, 5.4], [3.33, 0.55, 0.86], [10.1, 4.08, 3.91], [2.28, 0.61, 5.89], [8.78, 9.2, 6.8], [7.47, 5.24, 3.54], [7.14, 7.23, 6.96], [5.2, 9.73, 2.94], [3.19, 9.12, 7.95], [10.14, 0.96, 5.14], [4.86, 4.81, 3.4], [1.5, 10.78, 9.69], [6.77, 4.92, 6.31], [1.68, 2.33, 0.16], [0.61, 9.88, 7.27], [3.61, 7.81, 3.03], [6.97, 10.04, 9.65], [1.5, 8.05, 10.04], [4.46, 6.22, 1.25], [1.06, 9.16, 4.86], [8.14, 5.23, 0.74], [7.13, 7.78, 0.88], [9.0, 9.4, 3.81], [0.76, 1.73, 2.59], [3.18, 0.24, 3.28], [4.43, 0.28, 9.3], [3.1, 7.84, 5.67], [9.76, 5.33, 7.51], [4.06, 2.92, 10.18], [10.65, 7.75, 8.22], [2.68, 2.12, 8.05], [7.21, 1.81, 10.54], [9.79, 7.14, 1.9], [0.96, 3.19, 6.29], [6.65, 8.05, 4.09], [2.39, 2.69, 4.26], [1.64, 6.41, 1.77], [5.88, 3.73, 1.09], [0.66, 4.29, 9.22], [7.68, 10.46, 1.59], [10.62, 2.01, 8.7], [6.77, 2.83, 4.78], [8.03, 3.05, 2.34], [2.48, 5.59, 4.43], [8.94, 3.09, 6.6], [5.56, 7.7, 9.25], [6.68, 3.77, 8.46], [7.24, 1.18, 7.33], [2.87, 5.56, 10.03], [3.76, 4.11, 6.21], [4.22, 9.88, 5.32], [9.3, 10.52, 9.03], [5.83, 5.39, 10.16], [9.95, 8.82, 10.76], [4.7, 1.64, 5.84], [4.4, 8.9, 0.35], [10.44, 3.98, 1.25], [9.82, 1.25, 0.37], [4.92, 2.04, 2.98], [4.4, 6.07, 7.72], [5.11, 6.6, 5.23], [8.96, 3.61, 9.79], [1.74, 6.06, 7.38], [6.81, 0.13, 4.41], [3.07, 4.05, 1.7], [8.2, 6.8, 9.15], [1.66, 9.14, 1.69], [5.88, 9.58, 7.37]], "Ta": [[7.12, 2.99, 6.59], [2.97, 1.35, 9.73], [10.68, 2.84, 10.64], [10.53, 3.5, 7.66], [1.32, 6.2, 9.27], [4.97, 0.56, 4.26], [7.16, 6.41, 5.03], [2.3, 9.6, 6.23], [9.1, 7.04, 7.37], [8.22, 0.29, 10.78], [0.23, 9.51, 9.21], [3.27, 5.99, 6.23], [3.43, 9.71, 1.84], [3.16, 5.77, 2.72], [8.79, 6.92, 0.27], [7.56, 10.26, 7.84], [2.96, 2.43, 6.16], [6.17, 3.59, 2.99]], "Ti": [[4.25, 4.5, 0.13], [4.74, 9.36, 8.81], [4.66, 8.25, 4.45], [5.49, 7.36, 0.23], [7.37, 9.65, 3.23], [9.09, 4.45, 2.47], [7.26, 3.7, 10.34], [0.59, 7.72, 1.07]]}}, "density": {"method": "The volume that VASP's r²SCAN+rVV10 gave after the learned potential's quench.", "known_error": "It was 4% from the measured density (root mean square) in 45 oxide glasses and dense films.", "g_per_cm3": 7.15}, "thermal_conductivity": {"method": "Calculated by the harmonic theory of Allen and Feldman, in r²SCAN+rVV10 without spin, by our plane-wave PAW DFT code. That relaxed the cell's atoms again at its volume, to 0.003 eV/Å, and found its force constants by perturbation theory, at 500 eV and Γ. They were interpolated to 4×4×4 wavevectors, with the long-ranged forces of the Born charges. A mode's diffusivity sums its couplings to the others by the heat flux, and we gave that sum's delta function a Gaussian's standard deviation of 1.1 meV, which is four spacings of the lower half of the modes. The modes have Bose–Einstein statistics, and the structure is frozen at every temperature. Anharmonicity, the long free paths of sound waves, any electrons' heat and a film's interfaces are left out.", "known_error": "It usually reads low, and it failed its check on films. For about 55 bulk oxide glasses at room temperature, it gave a median 0.8 of the measured value, and 0.65 to 1.1 for eight in ten. About a quarter of those were measured as diffusivities, which we multiplied by our own heat capacities. For 19 oxide and nitride films the median was 0.8 too, but that range was 0.5 to 1.6, and it predicted the changes between one laboratory's films no better than assuming none. In–Zn and In–Ga–Zn oxides read 0.45 to 0.75, and no oxide of Hf or Zr could be checked. Other temperatures are nearly unchecked, and the cold values can be much lower still, as Si₃N₄'s was at 100 K.", "at_300_k_w_per_m_k": 0.739, "along_x_y_and_z_at_300_k_w_per_m_k": [0.716, 0.804, 0.698], "by_temperature_w_per_m_k": {"100 K": 0.362, "150 K": 0.502, "200 K": 0.605, "250 K": 0.682, "300 K": 0.739, "400 K": 0.815, "500 K": 0.859, "600 K": 0.886}}, "dielectric_response": {"method": "Perturbation theory in r²SCAN+rVV10 by our DFT code, on a shifted 2×2×2 mesh, with the ions' part from the harmonic modes at Γ. One soft mode can dominate that part in a cell.", "known_error": "These weren't themselves checked against measurements. In 356 oxide cells both constants were a median 2% above those of a method in VASP, whose static constant erred by about 25% against measured oxides. That one was 1.6 to 1.8 times too high for five of nine films with much La or Zr, and only 0.4 to 0.6 of the four highest measured constants, those of Nb₂O₅, SrTa₂O₆, LaLuO₃ and a bismuth borate.", "electronic_dielectric_constant": 4.7, "static_dielectric_constant": 23.0, "mean_born_charges_e": {"Hf": 4.92, "O": -2.57, "Ta": 6.5, "Ti": 5.06}}, "run_times": ["r²SCAN+rVV10 relaxation, perturbation theory with a field and Allen–Feldman sums in our DFT code (99 atoms): 625 s on 16 vCPUs (AMD EPYC)."]}